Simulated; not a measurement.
{"material": "Pb on AlGaN₂(000-1)", "family": "contacts to nitride semiconductors", "design": {"semiconductor": "AlGaN2", "face": "(000-1)", "contact": "Pb"}, "name": "Pb on AlGaN₂(000-1)", "semiconductor": "AlGaN2", "semiconductor_face": "(000-1)", "contact": "Pb", "contact_structure": "fcc", "contact_space_group": "Fm-3m", "spin": "none, so any magnetic order is left out", "terminating_element": null, "segregated_element": null, "method": "Periodic cells of alternating semiconductor and contact, each with two interfaces and its own orientation of the contact, which takes the strain. The learned potential PET-MAD chose each cell's endings and arrangement. Our DFT code then relaxed all but the semiconductor's middle in r²SCAN (PAW, 480 eV). A barrier joins r²SCAN's Fermi level to the bulk's HSE06 band edges through the electrostatic potential in that middle, with spin–orbit coupling in the valence edge. It is the named face's, and the interface energy is the mean of that face's and the opposite one's. The interface energy is against the bulk semiconductor and the strained contact, whose strain energy is the learned potential's, at the chemical potentials given, which are in the middle of any range that is left free, and against the pure element for any added atoms. That with no reservoir has each cell at the potentials that favour it least, of those that the two crystals allow with the difference between the two mixed elements held as given. A relaxation has settled once its forces are under 0.12 eV/Å and the next step promises under 0.03 eV, or once they are under 0.35 eV/Å and two steps have gained under 0.03 eV.", "check_against_measurements": {"summary": "This method failed its comparison with measurements on such contacts. Against published electron barriers of 13 contacts on GaN and AlN, it was 1.16 eV off (root mean square), though studies of n-type and p-type layers differ by more than that among themselves. Within one study, the difference between two contacts was 1.00 eV off, which is worse than the 0.42 eV of predicting none. AlGaN₂, BN, most compounds and interface energies are unchecked. That comparison came before the search was made to favour stoichiometric faces, and a rerun of most of its cases was still worse than predicting none. The calculated gaps of GaN and AlN are 3.15 and 5.61 eV, against a measured 3.43 (Liu et al., MRS Proceedings) and 6.02 (Physical Review B 82, 075208, 2010). So these values are this method's, and aren't known to be a real contact's.", "properties": {}}, "notes": ["with one cell, the barrier is that of the arrangement found, and another search could give a different one", "across this face the ordered alloy is a stack of pure planes, and each face is tried with only three of its four endings, so which parent compound's layer the contact meets, and a surplus of up to a plane, needn't be a preference", "on this polar face the barrier is rough, as the potential's slope in the semiconductor's middle is followed in a straight line to the face", "every interface is clean and at 0 K; the search lets the outer 3 to 4 Å of each crystal mix, which for a reactive metal can take up most or all of the contact, as that may be only 11 Å thick", "the search is short and can miss the lowest arrangement, and the barriers have no image lowering or band bending", "the k-mesh is shifted to leave out the zone's centre, so states at a band's very edge aren't sampled; a negative barrier means that the Fermi level lies in the band, and its size is rough", "VASP supplied the band edges' small steps from the k-mesh to the true extrema, and the spin–orbit shift", "the two mixed elements' chemical potentials differ as the energies of formation of AlN and GaN do, or as nearly as the contact allows", "in choosing the cells, any more or less N than a stoichiometric face has was priced at whichever end of the semiconductor's range of chemical potentials favours it least", "AlGaN₂ is an ordered crystal, which stands for the alloy with equal parts", "the search could add or remove outer atoms, so the element that meets the contact needn't be the one that usually ends this face"], "electron_barrier_eV": 2.18, "hole_barrier_eV": 2.01, "hse06_band_gap_eV": 4.18, "interface_energy_J_per_m2": 1.4, "interface_energy_with_no_reservoir_J_per_m2": 1.4, "values_are": "means over the cells", "cells_without_a_result": 0, "barrier_standard_error_eV": 0.27, "barrier_standard_error_is": "from the 0.27 eV by which such a contact's cells usually scatter", "chemical_potentials_against_the_elements_eV": {"Al": -2.6, "Ga": -0.65, "N": -0.65, "Pb": 0.0}, "cells": [{"contact_face": "(111)", "contact_strains_percent": [2.8, 2.8], "area_angstrom2": 34.3, "formula": "Al16Ga16N32Pb16", "electron_barrier_eV": 2.18, "hole_barrier_eV": 2.01, "interface_energy_J_per_m2": 1.4, "rough_electron_barrier_at_the_opposite_face_eV": 1.33, "k_mesh": [6, 6, 1], "largest_force_eV_per_angstrom": 0.091, "relaxation_settled": true, "thickest_mixed_layer_angstrom": 0.0, "contact_atoms": 16, "contact_atoms_over_3.6_angstrom_from_the_semiconductors": 9, "structure_from_the_learned_potential": {"lattice_angstrom": [[6.291, 0.0, 0.0], [3.145, 5.448, 0.0], [1.481, -0.528, 35.365]], "species": ["Pb", "Pb", "Pb", "Pb", "Pb", "Pb", "Ga", "N", "N", "N", "N", "Ga", "Ga", "Ga", "Al", "Al", "Al", "Al", "N", "N", "N", "N", "Ga", "Ga", "Ga", "Ga", "N", "N", "N", "N", "Al", "Al", "Al", "Al", "N", "N", "N", "N", "Ga", "Ga", "Ga", "Ga", "N", "N", "N", "N", "Al", "Al", "Al", "Al", "N", "N", "N", "N", "Ga", "Ga", "Ga", "Ga", "N", "N", "N", "N", "Al", "Al", "Al", "Al", "N", "N", "N", "N", "Pb", "Pb", "Pb", "Pb", "Pb", "Pb", "Pb", "Pb", "Pb", "Pb"], "cartesian_positions_angstrom": [[4.568, 4.539, -13.326], [7.722, 2.763, -13.328], [4.566, 0.93, -13.688], [2.51, 0.935, -10.693], [8.739, 4.583, -10.625], [5.659, 2.66, -10.634], [1.591, 0.911, -7.954], [4.693, 2.721, -7.288], [3.161, -0.017, -7.295], [0.015, 0.016, -7.283], [1.57, 2.724, -7.286], [4.728, 0.904, -7.932], [6.283, 3.613, -7.96], [3.13, 3.642, -7.958], [0.006, 0.003, -5.368], [7.864, 2.724, -5.374], [6.296, 5.442, -5.373], [4.712, 2.724, -5.37], [4.719, 0.906, -4.827], [6.288, 3.627, -4.826], [1.58, 0.907, -4.825], [3.142, 3.635, -4.824], [4.718, 0.908, -2.846], [6.291, 3.632, -2.846], [1.573, 0.908, -2.846], [3.145, 3.632, -2.846], [0.0, 0.0, -2.178], [7.864, 2.724, -2.178], [6.291, 5.448, -2.178], [4.718, 2.724, -2.178], [0.0, 0.0, -0.286], [7.864, 2.724, -0.286], [6.291, 5.448, -0.286], [4.718, 2.724, -0.286], [4.718, 0.908, 0.286], [6.291, 3.632, 0.286], [1.573, 0.908, 0.286], [3.145, 3.632, 0.286], [4.718, 0.908, 2.252], [6.291, 3.632, 2.252], [1.573, 0.908, 2.252], [3.145, 3.632, 2.252], [0.0, 0.0, 2.919], [7.864, 2.724, 2.919], [6.291, 5.448, 2.919], [4.718, 2.724, 2.919], [0.001, 0.0, 4.814], [7.865, 2.724, 4.814], [6.292, 5.448, 4.814], [4.719, 2.724, 4.814], [4.718, 0.908, 5.387], [6.291, 3.632, 5.388], [1.573, 0.908, 5.387], [3.146, 3.632, 5.387], [6.291, 3.633, 7.35], [1.573, 0.909, 7.35], [3.146, 3.634, 7.35], [4.719, 0.909, 7.35], [3.146, 0.001, 8.011], [7.864, 2.725, 8.011], [4.718, 2.725, 8.013], [-0.0, 0.001, 8.014], [3.148, 0.002, 9.906], [1.576, 2.726, 9.906], [4.718, 2.725, 9.91], [-0.0, 0.0, 9.911], [6.292, 3.633, 10.468], [1.573, 0.91, 10.467], [3.146, 3.633, 10.476], [4.717, 0.909, 10.475], [6.292, 3.636, 12.804], [1.581, 0.899, 12.804], [4.735, 0.913, 12.83], [3.139, 3.623, 12.832], [7.084, 2.19, 16.353], [3.979, 0.42, 16.344], [3.929, 4.094, 16.349], [1.892, 0.402, 19.027], [4.984, 2.252, 19.003], [8.123, 4.017, 19.007]]}, "structure_relaxed_in_r2scan": {"lattice_angstrom": [[6.291, 0.0, 0.0], [3.145, 5.448, 0.0], [1.446, -0.388, 35.286]], "species": ["Pb", "Pb", "Pb", "Pb", "Pb", "Pb", "Ga", "N", "N", "N", "N", "Ga", "Ga", "Ga", "Al", "Al", "Al", "Al", "N", "N", "N", "N", "Ga", "Ga", "Ga", "Ga", "N", "N", "N", "N", "Al", "Al", "Al", "Al", "N", "N", "N", "N", "Ga", "Ga", "Ga", "Ga", "N", "N", "N", "N", "Al", "Al", "Al", "Al", "N", "N", "N", "N", "Ga", "Ga", "Ga", "Ga", "N", "N", "N", "N", "Al", "Al", "Al", "Al", "N", "N", "N", "N", "Pb", "Pb", "Pb", "Pb", "Pb", "Pb", "Pb", "Pb", "Pb", "Pb"], "cartesian_positions_angstrom": [[4.629, 4.398, -13.322], [7.789, 2.664, -13.261], [4.632, 0.816, -13.649], [2.512, 0.912, -10.643], [8.836, 4.515, -10.641], [5.671, 2.675, -10.591], [1.585, 0.927, -7.975], [4.677, 2.748, -7.274], [3.154, -0.011, -7.285], [0.004, 0.04, -7.286], [1.563, 2.737, -7.278], [4.708, 0.934, -7.936], [6.277, 3.625, -7.979], [3.117, 3.663, -7.98], [-0.001, 0.016, -5.38], [7.858, 2.733, -5.382], [6.29, 5.448, -5.38], [4.702, 2.737, -5.374], [4.713, 0.917, -4.817], [6.282, 3.635, -4.813], [1.575, 0.915, -4.815], [3.135, 3.648, -4.812], [4.718, 0.908, -2.846], [6.291, 3.632, -2.846], [1.573, 0.908, -2.846], [3.145, 3.632, -2.846], [0.0, 0.0, -2.178], [7.864, 2.724, -2.178], [6.291, 5.448, -2.178], [4.718, 2.724, -2.178], [0.0, 0.0, -0.286], [7.864, 2.724, -0.286], [6.291, 5.448, -0.286], [4.718, 2.724, -0.286], [4.718, 0.908, 0.286], [6.291, 3.632, 0.286], [1.573, 0.908, 0.286], [3.145, 3.632, 0.286], [4.718, 0.908, 2.252], [6.291, 3.632, 2.252], [1.573, 0.908, 2.252], [3.145, 3.632, 2.252], [0.0, 0.0, 2.919], [7.864, 2.724, 2.919], [6.291, 5.448, 2.919], [4.718, 2.724, 2.919], [0.0, -0.0, 4.816], [7.864, 2.724, 4.816], [6.291, 5.447, 4.816], [4.718, 2.723, 4.816], [4.718, 0.907, 5.386], [6.291, 3.631, 5.386], [1.573, 0.908, 5.386], [3.146, 3.631, 5.386], [6.291, 3.631, 7.351], [1.573, 0.907, 7.351], [3.146, 3.631, 7.352], [4.718, 0.907, 7.352], [3.146, -0.002, 8.01], [7.864, 2.722, 8.01], [4.719, 2.723, 8.009], [0.001, -0.001, 8.009], [3.146, -0.002, 9.91], [1.573, 2.723, 9.911], [4.72, 2.723, 9.909], [0.002, -0.001, 9.909], [6.292, 3.63, 10.468], [1.573, 0.907, 10.468], [3.147, 3.631, 10.463], [4.719, 0.906, 10.462], [6.291, 3.636, 12.82], [1.582, 0.895, 12.816], [4.733, 0.91, 12.808], [3.138, 3.625, 12.807], [7.058, 2.149, 16.289], [4.033, 0.386, 16.318], [3.957, 4.047, 16.342], [1.807, 0.428, 18.947], [4.996, 2.232, 18.951], [8.135, 4.083, 18.947]]}}], "run_times": ["structure search with the learned potential PET-MAD (80 atoms): 395 s on 16 vCPUs (AMD EPYC).", "r²SCAN relaxation in our DFT code (80 atoms): 103 s on 16 vCPUs (AMD EPYC).", "r²SCAN single point in our DFT code (80 atoms): 162 s on 16 vCPUs (AMD EPYC)."]}